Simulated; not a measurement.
{"formula": "Ta2OTe4Br10", "space_group": "P-1", "property": "spin–orbit splittings at the band edges", "method": {"name": "r²SCAN with spin–orbit coupling", "program": "dft", "known_error": "In our tests on 11 semiconductors with no atom heavier than tellurium, r²SCAN's split-off energies were typically 5% under the measured ones (in Carrier and Wei, arXiv:cond-mat/0403409), while its gaps are usually too narrow, and its spin splittings have had only one test against measurement (Sakano et al., arXiv:1205.3005)."}, "notes": ["The bands, and so the gap, were made self-consistent with spin–orbit coupling, with no atom moved.", "The crystal has an inversion, which with time reversal keeps every level twofold, so no band's spins are split.", "Coordinates of k are in the reciprocal axes of the conventional cell."], "caution": "The crystal's structure or ground state is in some doubt; see the notes after the results.", "structure": {"cell": {"a": 6.898, "b": 8.755, "c": 9.19, "alpha": 98.13, "beta": 86.6, "gamma": 105.94}, "sites": [["Ta", "2i", 0.0093, 0.8577, 0.1329], ["O", "1a", 0, 0, 0], ["Te", "2i", 0.3222, 0.4034, 0.3386], ["Te", "2i", 0.4222, 0.6934, 0.5055], ["Br", "2i", 0.0219, 0.6595, 0.3206], ["Br", "2i", 0.1241, 0.9738, 0.6609], ["Br", "2i", 0.1628, 0.6964, 0.9409], ["Br", "2i", 0.3398, 0.3042, 0.9256], ["Br", "2i", 0.3665, 0.0219, 0.2096]], "relaxed_in": "r²SCAN+rVV10", "starting_structure": "a calculated one from the Materials Project"}, "values": {"r²SCAN_gap_without_the_coupling_eV": 0.96, "r²SCAN_gap_with_the_coupling_eV": 0.98, "valence_top_at": "zone-boundary point k = (0, 0.5, −0.5)", "conduction_bottom_at": "Γ", "valence_spin_splitting_meV": 0, "valence_spin_splitting_coefficient_α_eV_Å": 0, "conduction_spin_splitting_meV": 0, "conduction_spin_splitting_coefficient_α_eV_Å": 0}, "ground_state": {"method": "r²SCAN+rVV10", "program": "dft", "energy_above_hull_meV_per_atom": 4, "magnetic_order": "none"}, "notes_on_the_results": {"notes": ["Without the coupling, neither edge is a threefold level that lies clear of the other bands, so no split-off energy is given.", "The remaining notes are on the crystal's structure and ground state.", "In our tests on crystals of molecules, so narrow a gap in r²SCAN+rVV10 was typically 25 to 40% narrower than HSE06's."]}, "run_times": {"this_property": ["r²SCAN single point (17 atoms, 24 k-points): 15 s on 4 vCPUs (AMD EPYC).", "r²SCAN single point (17 atoms, 80 k-points): 11 s on 16 vCPUs (AMD EPYC).", "r²SCAN single point with band energies, 2 runs (17 atoms, 60 k-points): 16 s (bands at 67 k-points) and 17 s (bands at 154 k-points) on 16 vCPUs (AMD EPYC).", "r²SCAN+SOC single point with band energies (17 atoms, 36 k-points, with a search for the band edges over many further k-points): 28 s on 16 vCPUs (AMD EPYC).", "Together these used 20 vCPU-minutes."]}}